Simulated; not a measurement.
{"formula": "MnCu4Zn", "space_group": "C2/m", "property": "orbital make-up of the electronic states", "method": {"name": "r²SCAN, with Löwdin's projections of the states", "program": "our DFT code", "known_error": "In our tests on 61 crystals, our DFT code and VASP agreed within 0.05 eV on a centre and 1 point on a share nine times in ten, but another choice of orbitals often changes a share by 10 to 60% of itself, and typically moves a centre by 0.1 eV, or by 0.3 for an early metal's d and 0.7 for a metal's p."}, "notes": ["Our DFT code projects the states on free atoms' orbitals, made orthogonal by Löwdin's method, and our own script averages over energy, so counts and shares are approximate.", "A shell's centre is the mean energy of the middle 80% of its filled states, over all its element's atoms, and its marks are the means around their 10% and 90% points. Its count includes its share of the bonds, so a formally empty shell has one too.", "In our tests against measurement (in arXiv:1505.05245 and arXiv:2007.11150), r²SCAN put the d states of Zn and Cd 1.6 to 3.2 eV too high.", "Energies are from the Fermi level, and states are counted down to −12 eV, or −17 for Zn 3d. A shell may have gaps between its marks, so its centre is a mean and needn't be a level. Weight in a distant band can pull a mark far out, and the centre too.", "Densities of states are of both spins, and are converged to about 5%, except beside narrow peaks and in dips. Those at the Fermi level are averaged over about 0.1 eV, so beside a steep edge they take in its tail.", "The remaining notes are on the crystal's structure and ground state.", "r²SCAN can give a metal moments that are too large, or that the real one lacks, and can choose the wrong order."], "caution": "Some of these results are doubtful; see the notes after them.", "values": {"filled_shells": {"Mn 3d": {"electrons_per_atom": 5.7, "centre_eV": -3.19, "lower_mark_eV": -5.0, "upper_mark_eV": -1.3}, "Cu 3d": {"electrons_per_atom": 9.8, "centre_eV": -3.25, "lower_mark_eV": -4.6, "upper_mark_eV": -2.2}, "Zn 3d": {"electrons_per_atom": 10.0, "centre_eV": -7.66, "lower_mark_eV": -7.8, "upper_mark_eV": -7.1}}, "states_at_the_fermi_level_per_eV_per_atom": 0.28, "mean_states_per_eV_per_atom_in_ranges_from_the_fermi_level": {"−1.5 to 0 eV": 0.37, "−0.3 to 0 eV": 0.33, "0 to 0.3 eV": 0.26, "0 to 1.5 eV": 0.36}, "shares_at_the_fermi_level_percent": {"Mn 3d": 24, "Cu 3d": 17, "the rest": 59}, "states_at_the_fermi_level_per_eV_per_atom_of_its_element": {"Mn 3d": 0.39, "Cu 3d": 0.07, "Zn 3d": 0.007}}, "structure": {"cell": {"a": 4.427, "b": 7.879, "c": 4.396, "beta": 105.71}, "sites": [["Mn", "2a", 0, 0, 0], ["Cu", "4g", 0, 0.3322, 0], ["Cu", "4h", 0, 0.1704, 0.5], ["Zn", "2d", 0, 0.5, 0.5]], "relaxed_in": "r²SCAN", "starting_structure": "a calculated one from the Alexandria database"}, "ground_state": {"method": "r²SCAN", "program": "our DFT code", "energy_above_hull_meV_per_atom": 33, "magnetic_order": "antiferromagnetic"}, "notes_on_the_results": {"notes": ["Within 1.5 eV of the Fermi level the density of states, per eV and atom and averaged over about 0.1 eV, is highest (0.45) at the lower end of that range. Within 1.5 eV of the Fermi level it is lowest (0.25) at +0.15 eV.", "The rest of the states lies in shells that aren't named, such as most elements' outer s, or in no orbital, as between the atoms. At the Fermi level it is so large that the named shells are a poor description. Most metals' empty p shells aren't projected on, so their neighbours' counts and shares take in part of that weight."]}, "run_times": {"this_property": ["Our DFT code, r²SCAN single point with density of states (12 atoms, 500 k-points, 2,312-point k-mesh for the density of states, spin-polarised): 84 s on 16 vCPUs (Intel Xeon)."]}}